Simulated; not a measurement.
{"formula": "CdAlBiTe", "space_group": "R3m", "property": "lattice thermal conductivity", "of": {"temperature_K": 300}, "method": {"name": "the phonons' Boltzmann equation with three-phonon, four-phonon and isotope scattering, and wave-like tunnelling between branches, on forces from r²SCAN+rVV10", "program": "The DFT code, phono3py 4.13 and FourPhonon 1.3, with our own scripts for the force constants", "known_error": "In our test of r²SCAN near 300 K on 44 crystals that are bonded in three dimensions, it lay typically 13% above single crystals' measured values and 50% above polycrystals', and one in ten was off by a factor of 2."}, "notes": ["The crystal is taken as perfectly ordered, and any mixing of its elements on one kind of site, as in a solid solution, would usually lower the conductivity, and greatly if their masses differ widely.", "The conductivity is a mean over directions, for the perfect lattice as it is at 0 K, whether or not that survives to this temperature.", "The force constants were fitted to the forces in 150 randomly displaced supercells, with Born charges found by perturbation theory with r²SCAN.", "The strongest bonds set the cubic forces' share, which says little of a loosely held atom.", "The carriers' medians are weighted by the heat that each mode carries, and that of the free path needn't be the product of the other two. These medians follow whichever modes still carry the heat, so more scattering can raise them.", "Branches are counted from the lowest at each wavevector.", "The phonons' mesh has 3,249 wavevectors, and a listed mode's share of the heat is that of all its equivalent wavevectors together. The modes nearest Γ also stand for the longer waves that the mesh misses, so their shares, and those of the lowest frequencies, depend on the mesh. The four-phonon rates are sampled at random, so the lifetime and share of a mode that is scattered mostly that way can be far off.", "Tunnelling between branches is in the conductivity, and is left out of the shares of the heat and of the medians.", "The grains' walls are taken to scatter every phonon. The values by axis within one grain have the bulk crystal's tunnelling.", "Wavevectors q are in the reciprocal axes of the conventional cell.", "The vibrations are calculated without spin–orbit coupling, which can shift them with such heavy atoms.", "The remaining notes are on the crystal's structure and ground state.", "Without spin–orbit coupling, the gap in r²SCAN+rVV10 of a compound of Pb, Bi or Po can be far wider than the real one, as it is in PbTe and Bi₂Te₃.", "With spin–orbit coupling a gap in r²SCAN+rVV10 is usually too narrow, so it needn't be nearer the real one than the gap without."], "structure": {"cell": {"a": 4.523, "c": 22.387}, "sites": [["Cd", "3a", 0, 0, 0], ["Al", "3a", 0, 0, 0.4989], ["Bi", "3a", 0, 0, 0.1271], ["Te", "3a", 0, 0, 0.6175]], "relaxed_in": "r²SCAN+rVV10", "starting_structure": "a calculated one, made by putting other elements into a structure from the Materials Project or the Crystallography Open Database and relaxing it with the learned potential PET-OMat"}, "values": {"conductivity_W_per_m_K": 6.2, "conductivity_by_axis_W_per_m_K": {"a": 6.4, "b": 6.4, "c": 5.6}, "isotopically_pure_conductivity_W_per_m_K": 6.2, "conductivity_in_100_nm_grains_W_per_m_K": 3.1, "conductivity_by_axis_within_one_100_nm_grain_W_per_m_K": {"a": 3.4, "b": 3.4, "c": 2.5}, "frequency_below_which_heat_is_carried_in_100_nm_grains_cm-1": {"50%": 42, "90%": 90}, "percent_of_heat_by_the_lowest_three_branches_in_100_nm_grains": 55, "lattice_thermal_diffusivity_mm2_per_s": 5.2, "isochoric_heat_capacity_MJ_per_m3_K": 1.19, "heat_carriers": {"median_free_path_nm": 89, "median_speed_km_per_s": 1.6, "median_lifetime_ps": 55, "percent_of_heat_capacity_that_carries_half_the_heat": 1.4}, "frequency_below_which_heat_is_carried_cm-1": {"50%": 30, "90%": 62}, "percent_of_heat_by_frequency_cm-1": {"0 to 10": 9, "10 to 20": 21, "20 to 30": 18, "30 to 40": 18, "40 to 50": 13, "50 to 60": 10, "60 to 70": 2, "70 to 80": 2, "80 to 90": 1, "90 to 100": 1, "over 100": 4}, "percent_of_heat_by_branch": {"1": 20, "2": 26, "3": 23, "4": 10, "5": 16, "6": 1, "7 to 12": 3}, "modes_that_carry_the_most_heat": [{"branch": 3, "at": "q = (1/19, 0, 0)", "equivalent_wavevectors": 6, "frequency_cm-1": 16, "speed_km_per_s": 3.5, "lifetime_ps": 240, "percent_of_heat": 4.5}, {"branch": 2, "at": "q = (1/19, 0, 0)", "equivalent_wavevectors": 6, "frequency_cm-1": 8, "speed_km_per_s": 1.8, "lifetime_ps": 790, "percent_of_heat": 4.0}, {"branch": 1, "at": "q = (1/19, 0, 0)", "equivalent_wavevectors": 6, "frequency_cm-1": 8, "speed_km_per_s": 1.8, "lifetime_ps": 480, "percent_of_heat": 2.4}, {"branch": 3, "at": "q = (0, 0, 1/3)", "equivalent_wavevectors": 2, "frequency_cm-1": 18, "speed_km_per_s": 3.7, "lifetime_ps": 210, "percent_of_heat": 1.9}, {"branch": 1, "at": "q = (1/19, 0, 1/3)", "equivalent_wavevectors": 6, "frequency_cm-1": 12, "speed_km_per_s": 1.8, "lifetime_ps": 370, "percent_of_heat": 1.9}, {"branch": 2, "at": "q = (0, 1/19, 1/3)", "equivalent_wavevectors": 6, "frequency_cm-1": 14, "speed_km_per_s": 2.0, "lifetime_ps": 280, "percent_of_heat": 1.8}, {"branch": 3, "at": "q = (1/19, 0, 1/3)", "equivalent_wavevectors": 6, "frequency_cm-1": 22, "speed_km_per_s": 3.2, "lifetime_ps": 110, "percent_of_heat": 1.7}, {"branch": 1, "at": "q = (1/19, 1/19, 1/3)", "equivalent_wavevectors": 12, "frequency_cm-1": 16, "speed_km_per_s": 1.8, "lifetime_ps": 180, "percent_of_heat": 1.4}], "heat_capacity_weighted_anharmonic_linewidth_percent_of_frequency": 1.1, "cubic_forces_at_classical_thermal_displacements_percent_of_harmonic": 20, "four_phonon_percent_of_heat_carrying_phonons_scattering": 28, "tunnelling_percent_of_conductivity": 1}, "ground_state": {"method": "r²SCAN+rVV10", "program": "dft", "energy_above_hull_meV_per_atom": 12, "magnetic_order": "none"}, "notes_on_the_results": {"notes": ["The conductivity would be 46% higher without four-phonon scattering, and 1% lower in the relaxation-time approximation.", "Our own correction for the longest sound waves, which phono3py's mesh samples poorly, gives 10% of the conductivity.", "By the fitted force constants, the lowest optical mode at Γ is 30 cm⁻¹, moving the atoms mostly perpendicular to c, with 45% of its kinetic energy on Bi, 28% on Cd and 22% on Te; and the lowest mode of the waves that double the cell, at q = (0, 0, 3/2), is 24 cm⁻¹, moving the atoms mostly perpendicular to c, with 43% of its kinetic energy on Bi, 26% on Te and 26% on Cd. Under 40 cm⁻¹ the fit can be off by tens of cm⁻¹, and can hide a weak instability.", "A separate calculation of its harmonic spectrum, by frozen waves, found no imaginary mode at its own wavevectors."]}, "run_times": {"this_property": ["Drawing of randomly displaced supercells: 1 s on 4 vCPUs (Intel Xeon).", "r²SCAN+rVV10 single point, 154 runs: from 9 s (16 atoms, 3×3×3 k-mesh) to 75 s (28 atoms, 36 k-points) on 16 vCPUs, summing to 53 min.", "r²SCAN DFPT permittivity and Born charges with their ground state (4 atoms, 256 k-points, further k-points of its own for the field's response): 61 s on 16 vCPUs (AMD EPYC).", "phono3py and FourPhonon, phonon Boltzmann transport with three-phonon scattering and randomly sampled four-phonon processes, after a fit of force constants to given forces (4 atoms, 3,249 three-phonon q-points): 2.5 min on 16 vCPUs (AMD EPYC).", "Together these used 15 vCPU-hours."]}}